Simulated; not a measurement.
{"material": "amorphous Mg₂Sc₂O₅ on monolayer WS₂", "family": "amorphous insulators on monolayer channels", "design": {"channel": "WS2", "host": "Mg", "guest": "Sc", "share": 0.5, "nitrogen": 0}, "what": "one cell of amorphous Mg₂Sc₂O₅", "formula": "Mg26Sc26O65", "method": "Quenched from the melt with the learned potential PET-MAD, which also gave the vibrations, and relaxed with its cell in r²SCAN (our DFT code). The gap with vibrations is from one snapshot, so its difference from the gap at rest is noisy. A gap is at Γ. It passes over one filled level for every 20 anions, and up to as many empty ones that are spread over fewer than ten atoms. The optical permittivity is from r²SCAN in VASP.", "check_against_measurements": {"summary": "This method failed its check, against 20 barriers for holes by photoemission on MoS₂ and WS₂ of one or more layers. A change of insulator was 1.31 eV off (root mean square), where 0.5 was allowed and predicting no change gives 1.28. The values were 1.0 eV off, and the worst, one each of TiO₂ and ZnO, 2.5 eV. Three changes of channel on silica were 0.95 eV off, against 0.57. Six conduction edges by internal photoemission were from 0.4 eV too low to 1.4 eV too high. These figures are from before hydrogen was tethered to the anions in the melt. The channel's gap, which the barrier for electrons subtracts, is unchecked, as are the density, the permittivity and the bonds.", "properties": {}}, "caveats": ["By our own rule, a cell is partly crystallised if its cations' strongest Bragg peak is over half a perfect crystal's. Glassy ones have 0.15 to 0.4 of it, and some lie between.", "The hybrid's gaps of these glasses can miss those of real films by about 2 eV either way. Silica's is 9.9 eV against a measured 8.9 (Afanas'ev and Stesmans, 2000)."], "quench_ps": 14.7, "partly_crystallised": false, "density_g_cm3": 3.338, "optical_permittivity_zz": 3.555, "gap_ev": {"r2scan": 4.355, "hse06": 5.355, "dielectric_dependent_pbe0": 6.383, "dielectric_dependent_pbe0_with_vibrations": 6.032}, "cations": {"Mg": {"anions_around": 4.769, "median_bond_angstrom": 2.026}, "Sc": {"anions_around": 5.692, "median_bond_angstrom": 2.106}}, "largest_force_left_ev_angstrom": 0.042, "structure_from_learned_potential": {"lattice_angstrom": [[11.243, 0.0, 0.0], [0.0, 11.243, 0.0], [0.0, 0.0, 11.243]], "sites_fractional": [["O", 0.9018, 0.2303, 0.7499], ["Mg", 0.4113, 0.8181, 0.8252], ["Sc", 0.0155, 0.9061, 0.3823], ["O", 0.8562, 0.7798, 0.8486], ["Mg", 0.9652, 0.6457, 0.8117], ["O", 0.6024, 0.4891, 0.0587], ["Sc", 0.4566, 0.6843, 0.2816], ["Sc", 0.763, 0.0473, 0.3858], ["Sc", 0.6065, 0.4912, 0.7375], ["Sc", 0.286, 0.0566, 0.6843], ["O", 0.4938, 0.7741, 0.4433], ["Mg", 0.9415, 0.2769, 0.1012], ["O", 0.1443, 0.5843, 0.839], ["Sc", 0.4946, 0.9616, 0.3867], ["O", 0.2233, 0.1206, 0.1025], ["O", 0.1205, 0.8117, 0.2645], ["Mg", 0.1672, 0.4172, 0.3383], ["Mg", 0.7109, 0.2985, 0.2609], ["O", 0.4274, 0.9949, 0.559], ["Sc", 0.7659, 0.8067, 0.1895], ["O", 0.7832, 0.7345, 0.6171], ["O", 0.6606, 0.9577, 0.5081], ["O", 0.4069, 0.2299, 0.9618], ["O", 0.8329, 0.1758, 0.244], ["O", 0.2478, 0.6765, 0.5541], ["Sc", 0.8673, 0.4068, 0.7516], ["O", 0.5342, 0.5226, 0.33], ["O", 0.0787, 0.301, 0.9682], ["Sc", 0.9405, 0.5143, 0.2418], ["O", 0.5524, 0.278, 0.182], ["O", 0.0533, 0.7723, 0.7276], ["Sc", 0.0478, 0.1636, 0.8482], ["O", 0.4787, 0.4003, 0.8186], ["O", 0.0398, 0.8777, 0.0148], ["O", 0.673, 0.6055, 0.8581], ["O", 0.5378, 0.819, 0.6885], ["Sc", 0.527, 0.6347, 0.9881], ["Mg", 0.4174, 0.8407, 0.0845], ["Sc", 0.09, 0.4829, 0.9729], ["O", 0.8568, 0.1748, 0.4868], ["Sc", 0.3694, 0.5369, 0.5067], ["Sc", 0.3672, 0.8207, 0.5634], ["Mg", 0.1379, 0.5889, 0.6626], ["Mg", 0.2797, 0.5381, 0.1503], ["O", 0.2589, 0.4618, 0.6552], ["Mg", 0.7635, 0.4913, 0.9803], ["Mg", 0.6329, 0.7726, 0.5431], ["Sc", 0.2266, 0.1842, 0.283], ["O", 0.8499, 0.909, 0.3162], ["O", 0.4195, 0.6405, 0.8413], ["O", 0.1303, 0.176, 0.671], ["O", 0.3615, 0.2151, 0.6559], ["Mg", 0.0454, 0.7392, 0.1276], ["O", 0.8815, 0.6785, 0.1618], ["O", 0.0434, 0.5375, 0.3927], ["Mg", 0.4631, 0.3583, 0.319], ["Mg", 0.9752, 0.2168, 0.3522], ["O", 0.9773, 0.9951, 0.7933], ["O", 0.664, 0.1581, 0.9831], ["O", 0.2282, 0.8973, 0.4655], ["O", 0.2725, 0.4544, 0.992], ["Mg", 0.0699, 0.0306, 0.1109], ["Mg", 0.7451, 0.184, 0.8279], ["O", 0.0104, 0.7494, 0.4844], ["Mg", 0.7708, 0.0919, 0.1092], ["Mg", 0.2568, 0.2907, 0.0464], ["O", 0.4441, 0.039, 0.8045], ["O", 0.9678, 0.5361, 0.6601], ["O", 0.3689, 0.0883, 0.3163], ["O", 0.5329, 0.5543, 0.5852], ["Sc", 0.147, 0.8815, 0.8592], ["O", 0.2694, 0.8723, 0.7124], ["Sc", 0.3193, 0.5041, 0.8283], ["O", 0.6211, 0.0369, 0.2814], ["Mg", 0.7156, 0.261, 0.5569], ["Mg", 0.6078, 0.9832, 0.9576], ["O", 0.4025, 0.8605, 0.2566], ["Sc", 0.5782, 0.0028, 0.6659], ["Sc", 0.3388, 0.0566, 0.9694], ["O", 0.134, 0.2603, 0.4274], ["O", 0.4746, 0.0041, 0.0653], ["Mg", 0.4944, 0.1155, 0.1905], ["O", 0.0977, 0.57, 0.1302], ["Mg", 0.2518, 0.9289, 0.2982], ["Mg", 0.9723, 0.1291, 0.6113], ["O", 0.9195, 0.5042, 0.9037], ["Mg", 0.1553, 0.681, 0.3875], ["O", 0.9899, 0.9661, 0.5534], ["Mg", 0.1326, 0.8308, 0.5891], ["O", 0.7913, 0.5489, 0.3725], ["O", 0.9336, 0.1105, 0.0174], ["O", 0.6278, 0.1811, 0.6916], ["O", 0.0836, 0.0573, 0.2886], ["Sc", 0.9045, 0.6086, 0.5056], ["O", 0.8071, 0.4162, 0.1486], ["O", 0.715, 0.9688, 0.8045], ["Sc", 0.8829, 0.9345, 0.9327], ["O", 0.72, 0.3636, 0.8622], ["O", 0.286, 0.3468, 0.2165], ["O", 0.7397, 0.4259, 0.6233], ["O", 0.5548, 0.8108, 0.94], ["Sc", 0.9054, 0.8614, 0.6732], ["O", 0.3964, 0.6629, 0.1081], ["O", 0.2981, 0.8707, 0.9569], ["Mg", 0.6474, 0.4813, 0.4657], ["O", 0.7538, 0.9282, 0.0596], ["O", 0.3412, 0.3757, 0.449], ["Mg", 0.674, 0.5465, 0.2193], ["O", 0.6199, 0.712, 0.1906], ["Sc", 0.2319, 0.3024, 0.5759], ["O", 0.1961, 0.0581, 0.8549], ["Sc", 0.5662, 0.3172, 0.0092], ["O", 0.2952, 0.589, 0.3288], ["Sc", 0.6805, 0.7754, 0.8055], ["Sc", 0.4736, 0.2252, 0.782], ["O", 0.0249, 0.3461, 0.2364], ["O", 0.6323, 0.3125, 0.4144]]}, "structure_after_r2scan": {"lattice_angstrom": [[11.151, -0.081, 0.156], [-0.081, 11.417, -0.124], [0.156, -0.124, 11.104]], "sites_fractional": [["O", 0.8979, 0.2356, 0.7504], ["Mg", 0.4199, 0.8146, 0.8376], ["Sc", 0.0179, 0.9159, 0.3966], ["O", 0.867, 0.7804, 0.8584], ["Mg", 0.9662, 0.6439, 0.8211], ["O", 0.5829, 0.4829, 0.0628], ["Sc", 0.446, 0.6875, 0.2823], ["Sc", 0.7788, 0.0383, 0.4087], ["Sc", 0.5789, 0.517, 0.7402], ["Sc", 0.2747, 0.0319, 0.6464], ["O", 0.5141, 0.7701, 0.4366], ["Mg", 0.958, 0.254, 0.087], ["O", 0.1423, 0.5731, 0.8339], ["Sc", 0.5054, 0.9497, 0.3965], ["O", 0.2299, 0.1258, 0.0969], ["O", 0.1285, 0.8146, 0.2814], ["Mg", 0.1559, 0.4216, 0.3225], ["Mg", 0.72, 0.304, 0.2625], ["O", 0.4327, 0.9607, 0.5626], ["Sc", 0.7672, 0.8053, 0.1917], ["O", 0.7901, 0.74, 0.6343], ["O", 0.6643, 0.9437, 0.5058], ["O", 0.4154, 0.2318, 0.9484], ["O", 0.8451, 0.1908, 0.222], ["O", 0.2529, 0.673, 0.5404], ["Sc", 0.8493, 0.4088, 0.7591], ["O", 0.5102, 0.5285, 0.3399], ["O", 0.0878, 0.2959, 0.9546], ["Sc", 0.9434, 0.5253, 0.223], ["O", 0.5603, 0.2673, 0.187], ["O", 0.0664, 0.7652, 0.7314], ["Sc", 0.0576, 0.1544, 0.8346], ["O", 0.4619, 0.3939, 0.7752], ["O", 0.0494, 0.8767, 0.0175], ["O", 0.6776, 0.6044, 0.8685], ["O", 0.555, 0.8078, 0.697], ["Sc", 0.5309, 0.6386, 0.0002], ["Mg", 0.412, 0.8479, 0.0937], ["Sc", 0.0891, 0.4744, 0.9693], ["O", 0.8471, 0.2017, 0.474], ["Sc", 0.3581, 0.5214, 0.4881], ["Sc", 0.4175, 0.7712, 0.5915], ["Mg", 0.1299, 0.5803, 0.6581], ["Mg", 0.2806, 0.5337, 0.1412], ["O", 0.2461, 0.4547, 0.6386], ["Mg", 0.7528, 0.4911, 0.9908], ["Mg", 0.6724, 0.7641, 0.5109], ["Sc", 0.2337, 0.1891, 0.2797], ["O", 0.8577, 0.9116, 0.3093], ["O", 0.4329, 0.6288, 0.8377], ["O", 0.1201, 0.17, 0.6551], ["O", 0.3571, 0.1878, 0.6387], ["Mg", 0.0572, 0.7482, 0.1328], ["O", 0.89, 0.6883, 0.1642], ["O", 0.0183, 0.546, 0.3872], ["Mg", 0.4707, 0.357, 0.3144], ["Mg", 0.9713, 0.232, 0.3399], ["O", 0.9932, 0.9844, 0.7877], ["O", 0.6745, 0.1486, 0.9904], ["O", 0.1849, 0.9488, 0.501], ["O", 0.2748, 0.4519, 0.9818], ["Mg", 0.0821, 0.0267, 0.1113], ["Mg", 0.7446, 0.1767, 0.8276], ["O", 0.0103, 0.763, 0.5032], ["Mg", 0.7487, 0.0808, 0.1353], ["Mg", 0.2618, 0.2897, 0.0353], ["O", 0.4733, 0.0323, 0.8149], ["O", 0.9553, 0.5375, 0.6646], ["O", 0.367, 0.0882, 0.3288], ["O", 0.502, 0.5797, 0.5881], ["Sc", 0.1547, 0.8805, 0.8565], ["O", 0.2907, 0.8511, 0.7139], ["Sc", 0.3159, 0.5001, 0.8165], ["O", 0.6353, 0.0406, 0.2888], ["Mg", 0.7033, 0.2788, 0.552], ["Mg", 0.6085, 0.9831, 0.9559], ["O", 0.3948, 0.8602, 0.2727], ["Sc", 0.5903, 0.9903, 0.6742], ["Sc", 0.3482, 0.057, 0.9621], ["O", 0.1262, 0.2744, 0.4156], ["O", 0.4746, 0.0071, 0.0736], ["Mg", 0.4977, 0.1096, 0.2068], ["O", 0.1007, 0.5769, 0.1229], ["Mg", 0.2516, 0.9433, 0.3285], ["Mg", 0.9557, 0.1469, 0.5995], ["O", 0.9144, 0.4988, 0.9132], ["Mg", 0.1437, 0.6749, 0.3827], ["O", 0.9167, 0.9876, 0.5377], ["Mg", 0.1631, 0.8083, 0.5936], ["O", 0.7461, 0.6203, 0.4136], ["O", 0.9592, 0.0995, 0.0052], ["O", 0.6331, 0.1735, 0.6811], ["O", 0.0897, 0.0606, 0.2897], ["Sc", 0.8942, 0.6203, 0.5175], ["O", 0.7866, 0.4466, 0.1747], ["O", 0.7271, 0.9658, 0.8045], ["Sc", 0.8917, 0.9388, 0.9376], ["O", 0.7104, 0.3543, 0.8788], ["O", 0.287, 0.347, 0.2067], ["O", 0.7163, 0.4398, 0.6334], ["O", 0.5578, 0.8101, 0.9477], ["Sc", 0.921, 0.8614, 0.6702], ["O", 0.3867, 0.6702, 0.1101], ["O", 0.3015, 0.8744, 0.9615], ["Mg", 0.6287, 0.5025, 0.4773], ["O", 0.7569, 0.9246, 0.064], ["O", 0.35, 0.3554, 0.4436], ["Mg", 0.6553, 0.5497, 0.2312], ["O", 0.6128, 0.7077, 0.1832], ["Sc", 0.2314, 0.2905, 0.5674], ["O", 0.2116, 0.0534, 0.8361], ["Sc", 0.5729, 0.3042, 0.0117], ["O", 0.2747, 0.5718, 0.3231], ["Sc", 0.6966, 0.7729, 0.8119], ["Sc", 0.4709, 0.2182, 0.7633], ["O", 0.0218, 0.3595, 0.2136], ["O", 0.6333, 0.3422, 0.4106]]}, "run_times": ["r²SCAN and HSE06 on the channel in our DFT code, 2 runs (3 to 12 atoms): 22 to 28 s each on 16 vCPUs (AMD EPYC, Intel Xeon).", "melt, quench and vibrations of the glass with PET-MAD, 6 runs (117 atoms): 1,901 to 2,045 s each on 4 vCPUs (AMD EPYC).", "r²SCAN relaxation of the glass in our DFT code, 6 runs (117 atoms): 92 to 457 s each on 16 vCPUs (AMD EPYC, Intel Xeon).", "levels of the glass in our DFT code, once with HSE06 and twice with dielectric-dependent PBE0, 6 runs (117 atoms): 309 to 605 s each on 16 vCPUs (AMD EPYC, Intel Xeon).", "melt and quench of the film with PET-MAD, 16 runs (138 atoms): 1,009 to 2,768 s each on 4 vCPUs (AMD EPYC, Intel Xeon).", "relaxation of the sheet on the film with PET-MAD and D3, 16 runs (174 atoms): 418 to 771 s each on 4 vCPUs (AMD EPYC).", "r²SCAN+rVV10 relaxation of the stack in our DFT code, 16 runs (174 atoms): 67 to 212 s each on 16 vCPUs (AMD EPYC, Intel Xeon)."]}